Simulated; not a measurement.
{"formula": "CaSnO3", "space_group": "R-3c", "property": "refractive index and optical absorption", "method": {"name": "r²SCAN by independent particles, moved to HSE06's gap, without excitons, local fields, phonons or spin–orbit coupling", "program": "dft", "known_error": "In our tests on 54 crystals with direct gaps over 1.2 eV, it missed the refractive index measured below the gap by 3% on average, while Abbe numbers were about a quarter too high, and absorption near the edge was often only half the measured."}, "notes": ["The remaining notes are on the crystal's structure and ground state.", "The gap in r²SCAN is typically 20 to 30% too narrow, by our tests."], "values": {"refractive_index_at_long_wavelengths": 1.91, "electronic_permittivity": 3.64, "refractive_index_at_589_nm": 1.94, "refractive_index_at_589_nm_by_polarisation": {"across c": 1.96, "along c": 1.92}, "birefringence_at_long_wavelengths": 0.04, "birefringence_at_589_nm": 0.039, "abbe_number": 36, "onset_of_direct_absorption_at_1_per_μm_eV": 4.33, "onset_above_band_gap_eV": 0.25, "onset_of_direct_absorption_at_10_per_μm_eV": 4.97, "direct_absorption_at_589_nm_per_μm": 0, "efficiency_of_an_ideal_solar_cell_0.5_μm_thick_by_direct_absorption_percent": 0.0}, "structure": {"cell": {"a": 5.639, "c": 13.65}, "sites": [["Ca", "6a", 0, 0, 0.25], ["Sn", "6b", 0, 0, 0], ["O", "18e", 0.4081, 0, 0.25]], "relaxed_in": "r²SCAN", "starting_structure": "a calculated one from the Open Quantum Materials Database"}, "ground_state": {"method": "r²SCAN", "program": "dft", "energy_above_hull_meV_per_atom": 35, "magnetic_order": "none"}, "notes_on_the_results": {"notes": ["Every transition is moved up by 0.89 eV, which makes the least direct gap 4.19 eV, as in HSE06. The band gap in HSE06 is 4.09 eV, and without phonons nothing is absorbed between the two.", "The transition across r²SCAN's least direct gap, at Γ, is forbidden or nearly so: its Kane energy 2|p|²/m is under 0.01 eV. The first transition at that point whose mean Kane energy is 1 eV or more lies 0.11 eV higher.", "Some polarisation reaches 1 per μm at 4.29 eV, and at 4.69 eV all of them do, a spread of 0.40 eV. By axis, it is first reached at 4.69 eV across c and 4.29 eV along c.", "Up to 11 eV, the mean ε₂, smoothed, has a peak of 6.0 at 9.2 eV.", "The onsets share the error of HSE06's gap. In our tests on crystals other than halides to which it gave 4 to 6 eV, HSE06 missed 14 measured band gaps by 0.4 eV on average, nearly always too narrow, and 28 edges of absorption by as much, either way.", "The remaining notes are on the crystal's structure and ground state.", "The crystal lies 35 meV per atom above another structure of this formula, a measured one (COD 9015404) in space group Pnma."]}, "run_times": {"this_property": ["HSE06 single point with band energies (10 atoms, 50 k-points, bands at 2 k-points): 11 s on 16 vCPUs (AMD EPYC).", "r²SCAN single point with independent-particle optics, 2 runs (10 atoms, 5×5×5 k-mesh): 7 s (1 k-point for the optics, 26 empty bands) and 1.9 min (39 empty bands) on 4 vCPUs (AMD EPYC).", "Together these used 11 vCPU-minutes."]}}